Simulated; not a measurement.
{"formula": "CaS2O6", "space_group": "R3", "property": "one free layer's structure and bands, and the energy to peel it off the crystal", "method": {"name": "r²SCAN+rVV10, with HSE06 for the gap that is marked so", "program": "dft", "known_error": "In our tests its exfoliation energies lay within the wide scatter of measurements for three crystals and 35% under the one measurement for a fourth, the gaps of 11 monolayers were on average a fifth narrower than tunnelling spectra give on a substrate (which itself narrows them), and the ionisation energies of three dichalcogenides were within 0.15 eV of the usual values on a substrate, so that with the narrow gaps their affinities came out 0.4 to 0.6 eV too large, while wide-gap BN's ionisation energy was 1.5 eV too small. Those tests were all without HSE06."}, "notes": ["The layer's values leave out spin–orbit coupling.", "The shortest contact between the crystal's layers is O–O.", "The layer was relaxed with about 14 Å of vacuum between its images, keeping its symmetry, and wasn't tested for distortions or unstable vibrations. Its cell is converged to about 0.3% by its stress, with any steps made between relaxations in fixed cells.", "The space group and the ground state are the bulk crystal's, as are the sizes of the errors in the later notes, though their warnings about the method hold for the layer too.", "The remaining notes are on the crystal's structure and ground state.", "The gap in r²SCAN+rVV10 is typically 20 to 30% too narrow, by our tests."], "caution": "Some of these results are doubtful; see the notes after them.", "values": {"exfoliation_energy_meV_per_Å2": 8.2, "exfoliation_energy_meV_per_atom": 24, "layer_band_gap_eV": 6.49, "layer_gap_is_direct": false, "layer_least_direct_gap_eV": 6.73, "layer_valence_top_at": "K", "layer_conduction_bottom_at": "Γ", "layer_band_gap_hse06_eV": 7.46, "layer_ionisation_energy_eV": 8.55, "layer_electron_affinity_eV": 2.06, "layer_magnetic_order": "none", "layer_thickness_between_outermost_nuclei_Å": 2.84, "layer_strain_when_freed_percent": 0.9, "layer_spacing_in_the_crystal_Å": 5.55, "shortest_contact_between_layers_Å": 3.16}, "structure": {"free_layer": {"layer_group_in_its_standard_setting": "p312", "cell": {"a": 5.619, "b": 5.619, "gamma": 120.0}, "columns": ["element", "x", "y", "height_Å"], "atoms": [["Ca", 0.0, 0.0, 0.0], ["S", 0.3333, 0.6667, -1.073], ["S", 0.3333, 0.6667, 1.073], ["O", 0.1401, 0.7585, -1.422], ["O", 0.2415, 0.3816, -1.422], ["O", 0.6184, 0.8599, -1.422], ["O", 0.1401, 0.3816, 1.422], ["O", 0.2415, 0.8599, 1.422], ["O", 0.6184, 0.7585, 1.422]], "relaxed_in": "r²SCAN+rVV10"}, "bulk_crystal": {"cell": {"a": 5.571, "c": 16.644}, "sites": [["Ca", "3a", 0, 0, 0], ["S", "3a", 0, 0, 0.2693], ["S", "3a", 0, 0, 0.398], ["O", "9b", 0.1252, 0.3829, 0.0853], ["O", "9b", 0.1269, 0.7446, 0.9153]], "relaxed_in": "r²SCAN+rVV10", "starting_structure": "a calculated one from the Alexandria database"}}, "ground_state": {"method": "r²SCAN+rVV10", "program": "dft", "energy_above_hull_meV_per_atom": 121, "magnetic_order": "none"}, "notes_on_the_results": {"notes": ["Where the edges lie is less sure than the gap, since other valleys may come close.", "In HSE06, by the DFT code, at the same positions and without spin–orbit coupling, the layer's gap is 7.46 eV, indirect by 0.25 eV. The crystal's gap in HSE06 is 7.17 eV."]}, "run_times": {"this_property": ["r²SCAN+rVV10 single point, 4 runs (9 atoms): from 9 s to 11 s (both of those: 80 k-points) on 4 vCPUs (AMD EPYC), summing to 39 s.", "r²SCAN+rVV10 relaxation in a fixed cell, 3 runs (9 atoms, 16 k-points, cell with vacuum): from 14 s (6 steps) to 20 s (9 steps) on 4 vCPUs (AMD EPYC), summing to 53 s.", "r²SCAN+rVV10 single point with band energies (9 atoms, 16 k-points, bands at 39 k-points, cell with vacuum): 11 s on 16 vCPUs (AMD EPYC).", "r²SCAN+rVV10 single point with band energies (9 atoms, 16 k-points, bands at 12 k-points, cell with vacuum): 13 s on 4 vCPUs (AMD EPYC).", "HSE06 single point with band energies, 2 runs (9 atoms, bands at 2 k-points): 12 s (50 k-points) and 17 s (12 k-points, cell with vacuum) on 16 vCPUs (AMD EPYC).", "Together these used 18 vCPU-minutes."]}}